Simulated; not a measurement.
{"formula": "BaCoGa", "space_group": "P4/nmm", "property": "one free layer's structure and bands, and the energy to peel it off the crystal", "method": {"name": "r²SCAN+rVV10", "program": "dft", "known_error": "Layers with moments or a Hubbard U are all but untested against measurement, and in our tests of r²SCAN+rVV10 on others its exfoliation energies lay within the wide scatter of measurements for three crystals and 35% under the one measurement for a fourth, and of gapless layers only graphene has been compared, whose work function it put 0.3 eV too low."}, "notes": ["The layer's values leave out spin–orbit coupling.", "r²SCAN can give a metal moments that the real one lacks, so the layer's may be false, and so may the bands that it has with them.", "The layer was relaxed with about 14 Å of vacuum between its images, keeping its symmetry, and wasn't tested for distortions or unstable vibrations. Its cell is converged to about 0.3% by its stress, with any steps made between relaxations in fixed cells.", "The space group and the ground state are the bulk crystal's, as are the sizes of the errors in the later notes, though their warnings about the method hold for the layer too.", "The remaining notes are on the crystal's structure and ground state.", "r²SCAN puts the magnetic metals Cr, Fe and Co too low in energy beside many of their compounds, so one that has been made can seem unstable, most of all where that element is among its competing phases.", "r²SCAN+rVV10 can give a metal moments that are too large, or that the real one lacks, and can choose the wrong order."], "caution": "Some of these results are doubtful; see the notes after them.", "structure": {"free_layer": {"layer_group_in_its_standard_setting": "p4/nmm", "cell": {"a": 4.357, "b": 4.357, "gamma": 90.0}, "columns": ["element", "x", "y", "height_Å", "moment_within_its_sphere_μB"], "atoms": [["Ba", 0.5, 0.5, -2.469, 0.0], ["Ba", 0.0, 0.0, 2.469, 0.0], ["Co", 0.0, 0.5, 0.0, -1.36], ["Co", 0.5, 0.0, 0.0, 1.36], ["Ga", 0.0, 0.0, -1.027, 0.0], ["Ga", 0.5, 0.5, 1.027, 0.0]], "relaxed_in": "r²SCAN+rVV10"}, "bulk_crystal": {"origin_choice": 2, "cell": {"a": 4.322, "c": 9.204}, "sites": [["Ba", "2c", 0.25, 0.25, 0.283], ["Co", "2a", 0.75, 0.25, 0], ["Ga", "2c", 0.25, 0.25, 0.8901]], "relaxed_in": "r²SCAN+rVV10", "starting_structure": "a calculated one from the Alexandria database"}}, "values": {"exfoliation_energy_meV_per_Å2": 30.5, "exfoliation_energy_meV_per_atom": 95, "layer_band_gap_eV": 0.0, "layer_states_at_fermi_level_per_eV_per_atom": 0.65, "layer_work_function_eV": 2.29, "layer_magnetic_order": "antiferromagnetic", "layer_thickness_between_outermost_nuclei_Å": 4.94, "layer_strain_when_freed_percent": 0.8, "layer_spacing_in_the_crystal_Å": 9.2, "shortest_contact_between_layers_Å": 5.03}, "ground_state": {"method": "r²SCAN+rVV10", "program": "dft", "energy_above_hull_meV_per_atom": 197, "magnetic_order": "ferrimagnetic"}, "notes_on_the_results": {"notes": ["Those differ slightly, which adds to the error of any difference between the runs, and can by itself fail a check.", "The free layer keeps the order of spins that it has within the crystal, though the crystal as a whole is ferrimagnetic, and no other was tried.", "The shortest contact between the crystal's layers is Ba–Ba, which may be partly a chemical bond, unlike those in the van der Waals crystals of our tests."]}, "run_times": {"this_property": ["r²SCAN+rVV10 single point, 2 runs (6 atoms, 1,352 k-points, spin-polarised): 39 to 97 s each on 16 vCPUs (Intel Xeon).", "r²SCAN+rVV10 single point, 2 runs (6 atoms, 169 k-points, spin-polarised, cell with vacuum): 2.5 to 3.0 min each on 4 vCPUs (Intel Xeon).", "r²SCAN+rVV10 relaxation in a fixed cell, 3 runs (6 atoms, 169 k-points, spin-polarised, cell with vacuum): from 56 s (3 steps) to 1.8 min (4 steps) on 16 vCPUs (Intel Xeon), summing to 4.1 min.", "r²SCAN+rVV10 single point with band energies (6 atoms, 169 k-points, bands at 77 k-points, spin-polarised, cell with vacuum): 76 s on 16 vCPUs (Intel Xeon).", "Together these used 2.4 vCPU-hours."]}}